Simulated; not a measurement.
{"formula": "Rb3Ce3ThSe8", "space_group": "R-3m", "property": "orbital make-up of the electronic states", "method": {"name": "r²SCAN+rVV10, with Löwdin's projections of the states", "program": "our DFT code", "known_error": "In our tests on 61 crystals, our DFT code and VASP agreed within 0.05 eV on a centre and 1 point on a share nine times in ten, but another choice of orbitals often changes a share by 10 to 60% of itself, and typically moves a centre by 0.1 eV, or by 0.3 for an early metal's d and 0.7 for a metal's p."}, "notes": ["Our DFT code projects the states on free atoms' orbitals, made orthogonal by Löwdin's method, and our own script averages over energy, so counts and shares are approximate.", "A shell's centre is the mean energy of the middle 80% of its filled states, over all its element's atoms, and its marks are the means around their 10% and 90% points. Its count includes its share of the bonds, so a formally empty shell has one too.", "Energies are from the valence-band top, and states are counted down to −12 eV, or −17 for Rb 4p, Ce 5d, Th 6d and Se 4p. A shell may have gaps between its marks, so its centre is a mean and needn't be a level. Weight in a distant band can pull a mark far out, and the centre too.", "The shares of the highest filled and the lowest empty state are means over any states that are degenerate with them. Those within 0.3 eV can differ, since a flatter band nearby can outweigh that state.", "In reality the 5f states of Th are much changed by spin–orbit coupling and by correlation, which are left out, so their figures are only a rough guide.", "The rest of the states lies in shells that aren't named, such as most elements' outer s, or in no orbital, as between the atoms. Most metals' empty p shells aren't projected on, so their neighbours' counts and shares take in part of that weight.", "The d shells of Ce and Th are wide enough to take in part of the neighbours' states, so their weight in the filled states can be too high.", "The f shell of Th is empty in the free atom, so its count is mixed in from other states, and its weight in the filled states depends much on the projection.", "The remaining notes are on the crystal's structure and ground state.", "r²SCAN leaves the 4f electron of trivalent Ce at the Fermi level, which can make an insulator a metal. A partly filled 4f shell has several states in r²SCAN, and a calculation can end in one that is up to 0.1 eV per atom above the lowest.", "r²SCAN+rVV10 can choose the wrong magnetic order, or give one to a crystal that really has none."], "caution": "The crystal's structure or ground state is in some doubt; see the notes after the results.", "structure": {"cell": {"a": 8.718, "c": 23.907}, "sites": [["Rb", "9d", 0.5, 0, 0.5], ["Ce", "9e", 0.5, 0, 0], ["Th", "3a", 0, 0, 0], ["Se", "6c", 0, 0, 0.2662], ["Se", "18h", 0.1631, 0.8369, 0.0659]], "relaxed_in": "r²SCAN+rVV10", "starting_structure": "a calculated one from the Alexandria database"}, "values": {"filled_shells": {"Rb 4p": {"electrons_per_atom": 6.0, "centre_eV": -11.61, "lower_mark_eV": -12.0, "upper_mark_eV": -11.5}, "Ce 5d": {"electrons_per_atom": 1.7, "centre_eV": null, "lower_mark_eV": null, "upper_mark_eV": -2.3}, "Ce 4f": {"electrons_per_atom": 1.2, "centre_eV": -0.24, "lower_mark_eV": -2.0, "upper_mark_eV": 0.0}, "Th 6d": {"electrons_per_atom": 2.3, "centre_eV": null, "lower_mark_eV": null, "upper_mark_eV": -2.6}, "Th 5f": {"electrons_per_atom": 0.6, "centre_eV": -2.09, "lower_mark_eV": -3.0, "upper_mark_eV": -1.7}, "Se 4p": {"electrons_per_atom": 4.7, "centre_eV": -2.63, "lower_mark_eV": -3.6, "upper_mark_eV": -1.8}}, "shares_within_0.3_eV_of_the_valence_band_top_percent": {"Ce 4f": 99}, "shares_within_0.3_eV_of_the_conduction_band_bottom_percent": {"Ce 4f": 88, "Ce 5d": 4, "Se 4p": 2, "Th 6d": 2, "Th 5f": 1, "the rest": 2}, "shares_of_the_highest_filled_state_percent": {"Ce 4f": 100}, "shares_of_the_lowest_empty_state_percent": {"Ce 4f": 92, "Th 6d": 4, "Ce 5d": 2, "Se 4p": 1, "the rest": 1}, "other_spins_edge_below_the_valence_band_top_eV": 0.02, "other_spins_edge_above_the_conduction_band_bottom_eV": 0.04, "top_and_bottom_have_opposite_spins": false}, "ground_state": {"method": "r²SCAN+rVV10", "program": "our DFT code", "energy_above_hull_meV_per_atom": 22, "magnetic_order": "ferrimagnetic", "kind_of_order_is_decided_in_this_method": false}, "notes_on_the_results": {"notes": ["Part of Ce 5d lies far down, among the s bands, which pull its lower mark down to −11.4 eV, and can pull its centre too, which comes out at −3.67 eV, so neither is given as a value.", "Part of Th 6d lies far down, among the s bands, which pull its lower mark down to −12.3 eV, and can pull its centre too, which comes out at −4.03 eV, so neither is given as a value.", "The highest energy at which Rb 4p holds most of the states is −11.29 eV, and the next band begins 7.20 eV above that.", "These states are calculated without spin–orbit coupling, which would split Ce 4f, Rb 4p, Se 4p, Th 5f and Th 6d.", "The remaining notes are on the crystal's structure and ground state.", "The magnetic order is undecided, since the lowest states are too close to rank with confidence.", "Beside the open 4f shell of trivalent Ce, the gap in r²SCAN+rVV10 usually opens at the 4f levels, and one of this size was typically a third of HSE06's in our tests."]}, "run_times": {"this_property": ["Our DFT code, r²SCAN+rVV10 single point with density of states (15 atoms, 4×4×4 k-mesh, 8×8×8 k-mesh for the density of states, spin-polarised): 8.2 min on 16 vCPUs (Intel Xeon)."]}}